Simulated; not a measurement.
{"material": "Fm-3m PtIn₂(111) on P6₃/mcm Zr₅Ge₃(0001)", "family": "joints between two conductors", "design": {"substrate": "Zr5Ge3", "film": "PtIn2", "fit": 1}, "method": "One abrupt interface between two stoichiometric slabs in vacuum, at 0 K, with the film strained to the substrate. Indices are on the axes of each space group's standard setting. Each crystal was relaxed beforehand in r²SCAN+rVV10 in VASP. The learned potential PET-MAD ranked its faces and endings, and with D3 chose the arrangement, and but for magnetic metals and some other magnets set the film's thinning and inner displacements and each slab's far face, which DFT holds as they are. r²SCAN+rVV10 in our DFT code (PAW, 480 eV, dipole correction) relaxed up to 6 Å on each side of the interface, and the same atoms of each slab alone, for up to three pairs of endings. The values are those of the pair with the highest work of separation less the cost of its two cuts, which is the potential's less what the bare slabs gain in DFT.", "check_against_measurements": {"summary": "The works were compared with published values for 30 pairs. The 6 pairs of solid elements, whose values rest on estimated surface energies, were 0.27 J/m² off (root mean square), but the 24 of a metal on a carbide, nitride or boride, mostly measured as liquid drops and then raised by 28% (the median by which the solid metals' calculated surface energies exceed their liquids' measured surface tensions), were 1.3 J/m² too high on average, and their differences hardly beat predicting none (1.15 against 1.26 J/m²). The work functions of 41 faces, nearly all of elements, were 0.31 eV off, and 0.11 eV too low on average. Works between other compounds, and the distance, are unchecked. About a fifth of the library was added after this comparison: most of its magnets, ordered alloys and semimetals, every crystal of over 24 atoms, and those with Pr, Nd or a noble gas.", "properties": {"work of separation": {"bar": "missed, with an error in a change of 1.18 J/m², against a bar of 0.45 and 1.44 for predicting no change", "least_change_taken_as_resolved": "1.45 J/m²"}, "contact potential": {"bar": "missed, with an error in a change of 0.41 eV, against a bar of 0.30 and 0.82 for predicting no change", "least_change_taken_as_resolved": "0.45 eV"}}}, "warnings": ["Nothing tests how far the two crystals would react in time, or whether this interface could be grown. Other faces, endings or oxygen contents can give very different values."], "substrate": {"formula": "Zr5Ge3", "space_group": "P6_3/mcm", "lattice_lengths_A": [8.062, 8.062, 5.594], "face": "(0001)", "cells_in_the_ending": 1, "outer_planes_before_relaxing": "Zr₂, Zr₃Ge₃ at 1.4 Å, Zr₂ at 2.8 Å", "on_the_relaxed_bare_face": "each element's outermost atom lies at a depth of 0.0 Å for Zr and 1.2 Å for Ge", "bare_work_function_eV": 2.97}, "film": {"formula": "PtIn2", "space_group": "Fm-3m", "lattice_lengths_A": [6.387, 6.387, 6.387], "face": "(111)", "cells_in_the_ending": 1, "outer_planes_before_relaxing": "In, Pt at 0.9 Å, In at 1.8 Å", "on_the_relaxed_bare_face": "each element's outermost atom lies at a depth of 0.0 Å for In and 0.7 Å for Pt", "note": "The lattice lengths are the unstrained crystal's, and the bare levels the strained film's.", "bare_work_function_eV": 4.14}, "fit": "3 cells of PtIn₂(111) on 1 of Zr₅Ge₃(0001), with [1-21] along [11-20], in 56.3 Å² and 76 atoms; the film is strained by +3.1% and +3.1% in the plane and −3.1% along its normal", "values": {"work_of_separation_J_per_m2": 3.19, "shortest_distance_across_A": 2.79, "contact_potential_eV": 1.18}, "standard_errors": {}, "definitions": {"work_of_separation_J_per_m2": "The energy to part the interface into two relaxed slabs, with the film still strained.", "shortest_distance_across_A": "The shortest distance between an atom of the substrate and one of the film.", "contact_potential_eV": "The film's work function less the substrate's, on the bare faces that join."}, "search": ["the learned potential PET-MAD, with D3's dispersion, relaxed 48 placings of 3 pairs of endings, and has a work of separation of 3.05 J/m² for this one", "Zr₅Ge₃ ends, before relaxing and in one cell of its face, in Zr₂, Zr₃Ge₃ at 1.4 Å, Zr₂ at 2.8 Å", "PtIn₂ ends, before relaxing and in one cell of its face, in In, Pt at 0.9 Å, In at 1.8 Å"], "other_endings": ["in the same DFT with Zr₅Ge₃ ending in Zr, Zr₃Ge₃ at 1.4 Å, Zr₂ at 2.8 Å (the cut goes through a plane of Zr₂, and leaves it partly filled, with Zr), which ranks 0.67 J/m² behind: contact potential +1.05 eV and work of separation 2.53 J/m², with a bare work function of 3.10 eV for Zr₅Ge₃ and In–Ge nearest across (its joined cell's furthest atom, of In, moved 0.26 Å)", "in the same DFT with Zr₅Ge₃ ending in Zr₃Ge₃, Zr₂ at 1.4 Å, Zr₃Ge₃ at 2.8 Å, which ranks 0.98 J/m² behind: contact potential +0.09 eV and work of separation 2.19 J/m², with a bare work function of 4.06 eV for Zr₅Ge₃ and Pt–Ge nearest across (its joined cell's furthest atom, of In, moved 0.53 Å)"], "bonding": "shortest distance across 2.79 Å (In–Ge, the film's atom first); contacts within 1.17 times their covalent radii and 0.7 Å of both atoms' shortest: In–Ge 5.3 per nm² at 2.79–2.80 Å, In–Zr 24.9 per nm² at 2.86–3.35 Å, Pt–Zr 16.0 per nm² at 2.97–3.18 Å", "structure": {"cell_A": [[8.062, 0.0, 0.0], [-4.031, 6.982, 0.0], [0.0, 0.0, 40.32]], "symbols": "Zr Zr Zr Ge Ge Ge Zr Zr Zr Zr Zr Ge Ge Ge Zr Zr Zr Zr Zr Ge Ge Ge Zr Zr Zr Zr Zr Ge Ge Ge Zr Zr Zr Zr Zr Ge Ge Ge Zr Zr In Pt In In Pt In In Pt In In Pt In In Pt In In Pt In In Pt In In Pt In In Pt In In Pt In In Pt In In Pt In", "substrate_atoms": 40, "positions_from_the_learned_potential_A": [[-1.01, 1.75, 7.27], [2.02, 0.0, 7.27], [3.02, 5.23, 7.27], [5.59, 4.28, 7.22], [0.92, 6.98, 7.22], [1.56, 2.7, 7.21], [4.03, 2.33, 8.4], [0.0, 4.65, 8.39], [5.04, 5.23, 9.98], [6.04, 0.0, 9.98], [1.01, 1.75, 9.98], [-1.58, 2.74, 9.91], [-0.87, 6.98, 9.92], [2.45, 4.25, 9.92], [0.0, 4.65, 11.34], [4.03, 2.33, 11.34], [7.04, 1.77, 12.75], [-1.98, 6.98, 12.75], [3.01, 5.21, 12.75], [-2.47, 4.27, 12.75], [4.94, 0.0, 12.75], [1.56, 2.71, 12.75], [4.03, 2.33, 14.15], [-0.0, 4.65, 14.15], [5.05, 5.22, 15.54], [6.02, 0.0, 15.53], [1.02, 1.77, 15.53], [-1.56, 2.71, 15.56], [-0.9, 6.98, 15.56], [2.47, 4.27, 15.56], [0.0, 4.65, 16.95], [4.03, 2.33, 16.95], [7.06, 1.72, 18.37], [-2.03, 6.98, 18.38], [3.03, 5.24, 18.38], [-2.43, 4.21, 18.19], [0.84, 6.98, 18.19], [1.6, 2.77, 18.19], [4.03, 2.32, 19.86], [-0.0, 4.65, 19.86], [4.03, 2.32, 33.11], [6.72, 2.32, 32.38], [1.35, 6.97, 31.59], [6.72, 2.32, 29.66], [1.34, 6.97, 28.85], [4.03, 2.32, 28.02], [1.34, 6.97, 26.11], [4.03, 2.31, 25.34], [6.72, 2.33, 24.31], [4.03, 2.32, 22.71], [-1.45, 2.52, 21.38], [1.66, 6.98, 20.87], [0.0, 4.65, 33.11], [2.69, 4.65, 32.38], [1.35, 2.32, 31.59], [2.69, 4.64, 29.66], [1.34, 2.32, 28.85], [-0.0, 4.64, 28.02], [1.34, 2.32, 26.11], [-0.0, 4.64, 25.34], [2.69, 4.64, 24.31], [0.0, 4.65, 22.71], [2.58, 4.45, 21.38], [1.19, 2.05, 20.87], [4.03, 6.97, 33.11], [-1.34, 6.97, 32.38], [5.38, 4.65, 31.59], [-1.34, 6.97, 29.66], [5.37, 4.64, 28.85], [4.03, 6.97, 28.02], [5.37, 4.64, 26.11], [4.03, 6.97, 25.29], [-1.34, 6.98, 24.31], [4.03, 6.98, 22.6], [-1.11, 6.98, 21.36], [5.22, 4.92, 20.88]], "relaxed_positions_A": [[-1.01, 1.75, 7.27], [2.02, 0.0, 7.27], [3.02, 5.23, 7.27], [5.59, 4.28, 7.22], [0.92, 6.98, 7.22], [1.56, 2.7, 7.21], [4.03, 2.33, 8.4], [0.0, 4.65, 8.39], [5.04, 5.23, 9.98], [6.04, 0.0, 9.98], [1.01, 1.75, 9.98], [-1.58, 2.74, 9.91], [-0.87, 6.98, 9.92], [2.45, 4.25, 9.92], [0.0, 4.65, 11.34], [4.03, 2.33, 11.34], [7.04, 1.77, 12.75], [-1.98, 6.98, 12.75], [3.01, 5.21, 12.75], [-2.47, 4.27, 12.75], [4.94, 0.0, 12.75], [1.56, 2.71, 12.75], [4.03, 2.33, 14.15], [0.0, 4.65, 14.15], [5.05, 5.21, 15.52], [6.02, -0.0, 15.52], [1.01, 1.74, 15.52], [-1.56, 2.71, 15.55], [-0.9, 6.98, 15.55], [2.45, 4.25, 15.58], [-0.02, 4.66, 16.97], [4.05, 2.31, 16.97], [7.07, 1.71, 18.34], [-2.05, 6.98, 18.35], [3.04, 5.26, 18.38], [-2.44, 4.21, 18.23], [0.83, 6.97, 18.23], [1.6, 2.78, 18.21], [4.03, 2.31, 19.87], [-0.01, 4.65, 19.87], [4.07, 2.38, 33.14], [6.75, 2.38, 32.41], [1.38, 7.03, 31.62], [6.75, 2.38, 29.69], [1.38, 7.03, 28.88], [4.06, 2.38, 28.05], [1.38, 7.03, 26.14], [4.05, 2.36, 25.35], [6.72, 2.37, 24.38], [4.05, 2.34, 22.72], [-1.45, 2.53, 21.39], [1.7, 6.98, 20.89], [0.04, 4.71, 33.14], [2.72, 4.71, 32.41], [1.38, 2.38, 31.62], [2.72, 4.7, 29.69], [1.38, 2.38, 28.88], [0.03, 4.7, 28.05], [1.38, 2.38, 26.14], [0.02, 4.68, 25.35], [2.7, 4.67, 24.37], [0.01, 4.68, 22.72], [2.58, 4.46, 21.4], [1.18, 2.04, 20.87], [4.07, 7.03, 33.14], [-1.31, 7.03, 32.41], [5.41, 4.71, 31.62], [-1.31, 7.03, 29.69], [5.41, 4.7, 28.88], [4.06, 7.03, 28.05], [5.41, 4.7, 26.14], [4.05, 7.01, 25.31], [-1.31, 7.0, 24.38], [4.04, 6.99, 22.66], [-1.11, 6.99, 21.38], [5.2, 4.96, 20.89]], "largest_force_eV_per_A": 0.012}, "run_times": ["structure search with the learned potential PET-MAD and D3 (76 atoms): 157 s on 16 vCPUs (AMD EPYC).", "r²SCAN+rVV10 relaxation of a slab in our DFT code, 7 runs (36 to 76 atoms): 29 to 314 s each on 16 vCPUs (Intel Xeon).", "r²SCAN+rVV10 single point of a slab in our DFT code, 7 runs (36 to 76 atoms): 51 to 716 s each on 16 vCPUs (Intel Xeon)."]}